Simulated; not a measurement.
{"step": "Si2Cl6* → 2 SiCl3*", "covered_by": "Si*, 14 in the cell, or 13.4 a nm²", "face": "δ-Ni₂Si(100)", "about": "Part of a network of reactions for the thermal atomic layer deposition of Ni2Si on itself. The slab was cut from the crystal at rev-vdW-DF2's lattice (a = 5.016, b = 3.715, c = 7.040 Å), and is 6.9 Å thick, with its lowest 44% of atoms held and Ni outermost. In rev-vdW-DF2 it had the lowest surface energy, by only 1 to 3%, of 57 endings of 9 low-index faces that aren't polar, each in its smallest cell, at chemical potentials midway between those of the film's equilibria with its two neighbouring solids. In rev-vdW-DF2's tests of this slab with Cl, CO and an adatom, a finer k-mesh than the energies' moved an energy of adsorption by up to 0.007 eV (0.5%), a wider cell (where the site was the same) by 0.009 eV (0.7%), and more held layers by 0.07 eV (5.0%), where the percentages are of those energies' mean size. The film is taken to be this form of the crystal, though it may grow in another, or be amorphous.", "method": "Plane-wave PAW DFT in our DFT code. rev-vdW-DF2 made the structures and vibrations, from starts that learned potentials proposed, and r²SCAN+rVV10, optB88-vdW and RPBE are single points on those structures. optB88-vdW is close kin to rev-vdW-DF2, so their agreement shows little. RPBE has no dispersion, so it binds large fragments too weakly, to the slab and to each other. A star marks what is adsorbed. Energies are electronic, with no zero-point energy unless they say so. PET-MAD ran with D3 dispersion. The slab is Ni48Si24, with its lowest 32 atoms held, in a cell of 1.05 nm² by 27.5 Å, with a dipole correction. Its k-mesh is 2×2 shifted for structures and 3×3 for energies, which are extrapolated from a Gaussian smearing of 0.2 eV. Each energy had a search for lower electronic states. rev-vdW-DF2's also tested for a magnet, and the other methods have spin only where it found one. In a bond or a structure the slab's atoms are marked (s) and the layer's (l), and z is from the slab's highest atom under the layer alone. Atoms count as bonded within 1.22 times the sum of their covalent radii plus 0.1 Å, and hollows of different stacking aren't told apart. Wavenumbers are with the slab held still, so by the reduced mass the stretch of a bond to one of its atoms is too low, by up to about half where that atom is much the lighter. The layer is held still too, so the stretch of a heavy atom's bond to one of its light atoms can be several times too low. The layer serves as the surface. Its atoms stay near their places in the lowest arrangement found in which all touch the slab, and none of the slab's moves by over about 1.8 Å. Each energy is taken against that layer alone. Whatever the equation names is added to the whole layer. Whether such a layer would form, or last at a process's temperature, isn't tested here. Each reactant and product is at its lowest found, in a cell of its own with the whole layer. But Si2Cl6* was sought by landing the free molecule, so a lower form may lie behind a barrier. A path may pass through such a form, and the values still count from the given one.", "the_layer_alone_in_rev-vdW-DF2": {"copies_by_their_bonds": {"Si to 2 Ni": 4, "Si to 3 Ni and 2 Si": 4, "Si to 2 Ni and 1 Si": 2, "Si to 3 Ni and 1 Si": 2, "Si to 1 Ni": 2}, "contacts_of_bonding_length_between_copies": {"Si–Si": 18}}, "search": "The learned potential PET-MAD began 36 scans and 80 guesses with the bonds half made, and refined the lowest. DFT tried 3 of its lowest paths, and a lower one may exist. Moves between sites are taken to be faster than the step.", "known_errors": ["Against 15 barriers of small molecules on Ru, Rh, Ir and NiAl, derived from measurements (three are those of functionals that match molecular beams, one of them RPBE), the mean absolute error was 0.41 eV (46% of the mean size) in rev-vdW-DF2, 0.50 (55%) in r²SCAN+rVV10, 0.35 (39%) in optB88-vdW and 0.16 (18%) in RPBE. On average rev-vdW-DF2 put the 7 from the gas 0.56 eV (77%) too low, the 5 splittings on the surface 0.29 eV (31%) too low and the 3 recombinations 0.28 eV (22%) too high. In rev-vdW-DF2, 29 differences between them of over 0.2 eV (0.87 on average) were 58% off, and 86% had the right sign. So rev-vdW-DF2 missed our pass mark (0.2 eV and 25%, with differences under 50% off and 85% right in sign). RPBE met it. Trends between faces are barely tested. No measured case had a halogen, a precursor or a large ligand, or was on Mo or a silicide.", "That check is of clean faces. Among spectators only two values were checked, water's binding among O on Ru and CO's barrier to burning among O on Rh (with 0.44 of a layer, against the measured 0.5), and the mean absolute error was 0.18 eV (20% of the mean size) in rev-vdW-DF2, 0.33 (37%) in r²SCAN+rVV10, 0.18 (21%) in optB88-vdW and 0.27 (30%) in RPBE. These are too few for a pass.", "A lower arrangement may exist. A fragment that is no step's reactant has seldom had such a start.", "Of 161 random states and tops on covered faces, a search twice as long from another seed found one lower by over 0.1 eV for 29 (18%), by 1.12 eV at most, and only a higher one for 25. It found one for 1 of the 2 that had none.", "In 14 random cases with no spin in the narrower cells, VASP's r²SCAN+rVV10 gave the saddles' heights over their two ends within 0.008 eV of this program's on average (1.0% of their mean size), and 0.04 eV at worst."], "outcome": "On the lowest proposed path DFT couldn't converge this step's saddle, so the barrier is only an estimate, which may be too high or too low. The top is no stationary point: DFT relaxed it with its reacting coordinates held where PET-MAD's path was highest, and with springs on any other bond within the adsorbate that was about to part. ", "reaction_energy_eV": {"covered": {"rev-vdW-DF2": -1.7, "r²SCAN+rVV10": -2.18, "optB88-vdW": -1.58, "RPBE": -1.42, "range": "0.76 eV, 44% of their mean size (0.60 eV without RPBE)", "signs": "agree"}, "clean": {"rev-vdW-DF2": -2.08, "r²SCAN+rVV10": -2.19, "optB88-vdW": -1.97, "RPBE": -1.87}}, "in_rev-vdW-DF2": {"apart": {"Si2Cl6*": "no bond to the slab", "SiCl3*": "Si to 1 Si"}, "at_the_top": {"bonds_to_the_slab_Å": {"Si5–Si(l)": [2.37]}, "own_bonds_Å": {"Cl1–Si2": 2.09, "Si2–Cl3": 2.15, "Si2–Cl4": 2.16, "Si5–Cl6": 2.08, "Si5–Cl7": 2.06, "Si5–Cl8": 2.15}, "bader_charge_e": -0.64, "bader_charges_e": {"Cl1": -0.71, "Si2": 1.68, "Cl3": -0.72, "Cl4": -0.73, "Si5": 2.0, "Cl6": -0.71, "Cl7": -0.72, "Cl8": -0.72}, "work_function_eV": {"the_layer_alone": 4.92, "with_it": 5.82}, "wavenumbers_cm-1": "82i 28 33 42 51 62 70 78 82 110 113 123 143 162 176 191 220 270 366 380 407 479 499 547"}}, "notes": ["Si2Cl6* is bound differently on the clean face (Cl to 1 Ni (×2)), so the two faces' values are of unlike states.", "Si2Cl6* is taken as it lands from the gas, with no full bond from its Si to the slab. A form with one may be much lower, and may be the one in which it lands on another face.", "The clean face's top is no saddle.", "In RPBE the reactant lies above the free molecule at this structure, so barriers and rates from that state mean little there."], "doubts": ["Some of these results are doubtful; see the notes after them."], "notes_on_the_results": {"doubts": ["SiCl3* moves an atom of the slab or the layer by 0.79 Å, so it doesn't simply lie on the face as that was cut."]}, "run_times": ["a search for a fragment's layers with the learned potential PET-MAD (97 atoms): 3,870 s on 16 vCPUs (AMD EPYC).", "anneals by molecular dynamics, and relaxations with a learned potential, and not DFT (86 atoms): 100 s on one shared H100.", "relaxations with a learned potential, and not DFT (86 atoms): 1 s on one shared H100.", "rev-vdW-DF2 relaxation of a slab in our DFT code, 5 runs (86 atoms): 56 to 127 s each on 16 vCPUs (AMD EPYC, Intel Xeon).", "rev-vdW-DF2 single point on a slab in our DFT code, with a search for lower electronic states, 4 runs (86 to 94 atoms): 29 to 696 s each on 16 vCPUs (AMD EPYC, Intel Xeon).", "a search for a fragment's poses with the learned potential PET-MAD (94 atoms): 846 s on 16 vCPUs (Intel Xeon).", "a search for a step's saddles with the learned potential PET-MAD (94 atoms): 4,820 s on 16 vCPUs (AMD EPYC).", "rev-vdW-DF2 search for a saddle and its ends in our DFT code, with the learned potential PET-MAD choosing the steps (94 atoms): 7,512 s on 16 vCPUs (Intel Xeon).", "r²SCAN+rVV10 single point on a slab in our DFT code, with a search for lower electronic states, 2 runs (86 to 94 atoms): 193 to 289 s each on 16 vCPUs (AMD EPYC).", "optB88-vdW single point on a slab in our DFT code, with a search for lower electronic states, 2 runs (86 to 94 atoms): 109 to 115 s each on 16 vCPUs (Intel Xeon).", "RPBE single point on a slab in our DFT code, with a search for lower electronic states, 2 runs (86 to 94 atoms): 50 to 68 s each on 16 vCPUs (AMD EPYC, Intel Xeon).", "rev-vdW-DF2 force constants of an adsorbate by finite differences in our DFT code, 2 runs (94 atoms): 813 to 1,184 s each on 16 vCPUs (Intel Xeon)."]}